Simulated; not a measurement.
{"formula": "SrTiO3", "space_group": "Pm-3m", "property": "the elastic constants, and the bulk, shear and Young's moduli", "method": {"name": "small strains, starting from the crystal as relaxed in rev-vdW-DF2", "program": "VASP 6.6.1", "run_in": "rev-vdW-DF2", "as_run": ["VASP strained the relaxed crystal, in rev-vdW-DF2."], "in_general": "The cell is strained slightly along each independent direction, its atoms are relaxed, and the elastic constants are read from the stresses, in the ground state's own method and magnetic order. The moduli are Hill's means for a dense polycrystal at 0 K. They say how a perfect crystal gives at first, and nothing of when it yields or breaks. Our DFT code, VASP or ABINIT gives the forces and stresses, and our own scripts fit the constants to them. Outside our DFT code they also relax the atoms, and they correct VASP's stress for its cutoff."}, "notes": ["VASP strained the relaxed crystal, in rev-vdW-DF2."], "structure": {"cell": {"a": 3.913}, "sites": [["Sr", "1a", 0, 0, 0], ["Ti", "1b", 0.5, 0.5, 0.5], ["O", "3c", 0, 0.5, 0.5]], "relaxed_in": "rev-vdW-DF2", "starting_structure": "a measured one from the Crystallography Open Database"}, "values": {"bulk_modulus_in_GPa": 180, "shear_modulus_in_GPa": 116, "Young's_modulus_in_GPa": 286}, "notes_on_the_results": {"notes": ["Elastic constants in GPa (atoms relaxed under strains of about 1%): C₁₁ = 337, C₁₂ = 101, C₄₄ = 115.", "A polycrystal, by Hill's mean: bulk modulus 180 GPa, shear modulus 116 GPa, Young's modulus 286 GPa, Poisson's ratio 0.23."]}, "run_times": {"this_calculation": ["The learned potential PET-OMat, finite-difference Hessian to precondition DFT's relaxation, 2 runs (5 atoms): 1 s each on 4 vCPUs (AMD EPYC).", "VASP, rev-vdW-DF2 relaxation in a fixed cell for the elastic constants, 2 runs (5 atoms, 500 k-points, 1 step): 57 to 58 s each on 16 vCPUs (Intel Xeon).", "Together these used 31 vCPU-minutes."]}}